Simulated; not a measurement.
{"formula": "LaAuAsF", "space_group": "P4/nmm", "property": "electric field gradients and quadrupole couplings", "method": {"name": "r²SCAN", "program": "dft", "known_error": "These runs use's own PAW data, which differ from the ground state's."}, "notes": ["The gradients are for atoms at rest. Vzz is the tensor's principal value of largest size. A coupling is the size of eQVzz/h, for the isotope's tabulated quadrupole moment Q (Stone, IAEA, INDC(NDS)-0833, 2021).", "Spin–orbit coupling is left out, which can move the gradients at and beside Au. In our tests it moved some heavy elements' by next to nothing, and Bi's in Bi₂Se₃ by over half."], "caution": "Some of these results are doubtful; see the notes after them.", "structure": {"origin_choice": 2, "cell": {"a": 4.162, "c": 8.77}, "sites": [["La", "2c", 0.25, 0.25, 0.3199], ["Au", "2a", 0.75, 0.25, 0], ["As", "2c", 0.25, 0.25, 0.7967], ["F", "2b", 0.75, 0.25, 0.5]], "relaxed_in": "r²SCAN", "starting_structure": "a calculated one from the Alexandria database"}, "values": {"sites": {"La": {"Vzz_1e21_V_per_m2": 5.43, "asymmetry": 0.0, "isotope": "139La", "quadrupole_coupling_size_MHz": 27.0, "highest_NQR_line_MHz": 5.79}, "Au": {"Vzz_1e21_V_per_m2": -0.23, "asymmetry": 0.0, "Vzz_axis": "along c", "isotope": "197Au", "quadrupole_coupling_size_MHz": 3.0, "highest_NQR_line_MHz": 1.5}, "As": {"Vzz_1e21_V_per_m2": 13.0, "asymmetry": 0.0, "isotope": "75As", "quadrupole_coupling_size_MHz": 98.1, "highest_NQR_line_MHz": 49.0}, "F": {"Vzz_1e21_V_per_m2": 0.34, "asymmetry": 0.0}}}, "ground_state": {"method": "r²SCAN", "program": "dft", "energy_above_hull_meV_per_atom": 45, "magnetic_order": "none"}, "notes_on_the_results": {"notes": ["By Löwdin's projections in the DFT code, Au's d orbitals hold 9.69 electrons, and dxy + dx²−y² − (dxz + dyz)/2 − dz² is +0.04, with z along the axis of Vzz. These counts move charge from anions to cations, so they compare only between sites with like neighbours, and to about 0.03 electron. A positive imbalance makes Vzz more positive, but uneven p orbitals, which aren't counted, often outweigh it.", "The gradient at Au is less sure than the known error says. Those of linear gold(I) were 11 to 38% too small, and those of square-planar gold(III) up to 1.9 mm/s off, most of all where the measured one is near zero.", "At La, As and F, a coarser mesh of k-points may change the gradient by up to a quarter, or by 0.04 × 10²¹ V/m² where it is small.", "The remaining notes are on the crystal's structure and ground state.", "The ground state's bands, in r²SCAN, touch or overlap only slightly, and that functional can close a real gap."]}, "run_times": {"this_property": ["r²SCAN single point with electric field gradients (8 atoms, 2,700 k-points): 50 s on 4 vCPUs (Intel Xeon).", "r²SCAN single point with electric field gradients on a coarser k-mesh as a check (8 atoms, 1,210 k-points): 21 s on 4 vCPUs (Intel Xeon).", "r²SCAN single point (8 atoms, 576 k-points): 20 s on 4 vCPUs (AMD EPYC).", "Together these used 6.1 vCPU-minutes."]}}